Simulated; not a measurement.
{"formula": "C10H12CdCl2CuN4O7", "space_group": "P-1", "property": "orbital make-up of the electronic states", "method": {"name": "r²SCAN+rVV10, with Löwdin's projections of the states", "program": "our DFT code", "known_error": "In our tests on 61 crystals, our DFT code and VASP agreed within 0.05 eV on a centre and 1 point on a share nine times in ten, but another choice of orbitals often changes a share by 10 to 60% of itself, and typically moves a centre by 0.1 eV, or by 0.3 for an early metal's d and 0.7 for a metal's p."}, "notes": ["Our DFT code projects the states on free atoms' orbitals, made orthogonal by Löwdin's method, and our own script averages over energy, so counts and shares are approximate.", "A shell's centre is the mean energy of the middle 80% of its filled states, over all its element's atoms, and its marks are the means around their 10% and 90% points. Its count includes its share of the bonds, so a formally empty shell has one too.", "What a shell has below the lowest energy that is counted, as in the 2s bands of N, O and F, is left out, so its count can be short.", "In our tests against measurement (in arXiv:1505.05245 and arXiv:2007.11150), r²SCAN put the d states of Zn and Cd 1.6 to 3.2 eV too high.", "Energies are from the valence-band top, and states are counted down to −12 eV, or −17 for Cd 4d. A shell may have gaps between its marks, so its centre is a mean and needn't be a level. Weight in a distant band can pull a mark far out, and the centre too.", "The shares of the highest filled and the lowest empty state are means over any states that are degenerate with them. Those within 0.3 eV can differ, since a flatter band nearby can outweigh that state.", "The rest of the states lies in shells that aren't named, such as most elements' outer s, or in no orbital, as between the atoms. Most metals' empty p shells aren't projected on, so their neighbours' counts and shares take in part of that weight.", "The remaining notes are on the crystal's structure and ground state.", "r²SCAN binds monovalent Cu in oxides too weakly against divalent Cu and the metal, by about 0.1 eV for each Cu atom in our test against measurement. So it makes Cu₂O unstable against CuO and Cu, though the real one is stable.", "Without a U, the gap in r²SCAN+rVV10 of a compound with moments on an open d shell can be several times too narrow.", "r²SCAN+rVV10 can choose the wrong magnetic order, or give one to a crystal that really has none."], "caution": "The crystal's structure or ground state is in some doubt; see the notes after the results.", "structure": {"cell": {"a": 7.021, "b": 10.935, "c": 11.217, "alpha": 68.97, "beta": 89.21, "gamma": 86.3}, "sites": [["Cu", "2i", 0.0997, 0.1855, 0.0438], ["Cd", "2i", 0.4258, 0.343, 0.4675], ["C", "2i", 0.0089, 0.6812, 0.2276], ["C", "2i", 0.1107, 0.5819, 0.3243], ["C", "2i", 0.143, 0.5985, 0.0811], ["C", "2i", 0.1546, 0.6201, 0.9411], ["C", "2i", 0.1787, 0.0252, 0.3176], ["C", "2i", 0.2409, 0.4991, 0.178], ["C", "2i", 0.2677, 0.9152, 0.4109], ["C", "2i", 0.2774, 0.9624, 0.0258], ["C", "2i", 0.2809, 0.942, 0.165], ["C", "2i", 0.3733, 0.8356, 0.2576], ["O", "2i", 0.0493, 0.7167, 0.8685], ["O", "2i", 0.1984, 0.0713, 0.9532], ["O", "2i", 0.2618, 0.5474, 0.9027], ["O", "2i", 0.3591, 0.2907, 0.0299], ["O", "2i", 0.3468, 0.875, 0.9886], ["O", "2i", 0.3801, 0.9381, 0.7294], ["O", "2i", 0.4271, 0.7184, 0.6845], ["N", "2i", 0.0281, 0.6883, 0.1078], ["N", "2i", 0.1856, 0.0366, 0.1961], ["N", "2i", 0.2249, 0.4926, 0.2994], ["N", "2i", 0.3651, 0.822, 0.3809], ["H", "2i", 0.0842, 0.2457, 0.7526], ["H", "2i", 0.1016, 0.5771, 0.4224], ["H", "2i", 0.1039, 0.103, 0.3416], ["H", "2i", 0.26, 0.9031, 0.5109], ["H", "2i", 0.2985, 1.0134, 0.6771], ["H", "2i", 0.3336, 0.4247, 0.1597], ["H", "2i", 0.3438, 0.3835, 0.9753], ["H", "2i", 0.3475, 0.9217, 0.8186], ["H", "2i", 0.3488, 0.6552, 0.7459], ["H", "2i", 0.4117, 0.8012, 0.7021], ["H", "2i", 0.4677, 0.2495, 0.001], ["H", "2i", 0.4557, 0.7605, 0.2334], ["Cl", "2i", 0.157, 0.1865, 0.5376], ["Cl", "2i", 0.3405, 0.4606, 0.627]], "relaxed_in": "r²SCAN+rVV10", "starting_structure": "a measured one from the Crystallography Open Database"}, "values": {"filled_shells": {"Cu 3d": {"electrons_per_atom": 9.2, "centre_eV": -2.08, "lower_mark_eV": -4.6, "upper_mark_eV": -0.5}, "Cd 4d": {"electrons_per_atom": 10.0, "centre_eV": -6.59, "lower_mark_eV": -7.1, "upper_mark_eV": -5.3}, "C 2p": {"electrons_per_atom": 2.2, "centre_eV": -5.63, "lower_mark_eV": -9.0, "upper_mark_eV": -1.8}, "O 2p": {"electrons_per_atom": 4.9, "centre_eV": -3.81, "lower_mark_eV": -7.8, "upper_mark_eV": -1.3}, "N 2p": {"electrons_per_atom": 3.2, "centre_eV": -4.86, "lower_mark_eV": -8.7, "upper_mark_eV": -1.7}, "H 1s": {"electrons_per_atom": 0.5, "centre_eV": -6.56, "lower_mark_eV": -8.6, "upper_mark_eV": -3.9}, "Cl 3p": {"electrons_per_atom": 5.7, "centre_eV": -1.32, "lower_mark_eV": -3.0, "upper_mark_eV": -0.7}}, "shares_within_0.3_eV_of_the_valence_band_top_percent": {"Cu 3d": 46, "O 2p": 30, "N 2p": 11, "C 2p": 4, "Cl 3p": 1, "H 1s": 1, "the rest": 7}, "shares_within_0.3_eV_of_the_conduction_band_bottom_percent": {"Cu 3d": 50, "O 2p": 18, "N 2p": 14, "C 2p": 10, "H 1s": 1, "the rest": 7}, "shares_of_the_highest_filled_state_percent": {"O 2p": 35, "Cu 3d": 31, "N 2p": 18, "C 2p": 5, "H 1s": 1, "Cl 3p": 1, "the rest": 9}, "shares_of_the_lowest_empty_state_percent": {"Cu 3d": 57, "O 2p": 19, "N 2p": 11, "C 2p": 4, "H 1s": 1, "the rest": 8}, "other_spins_edge_below_the_valence_band_top_eV": 0.17, "other_spins_edge_above_the_conduction_band_bottom_eV": 0.24, "top_and_bottom_have_opposite_spins": true}, "ground_state": {"method": "r²SCAN+rVV10", "program": "our DFT code", "energy_above_hull_meV_per_atom": 187, "magnetic_order": "ferromagnetic", "kind_of_order_is_decided_in_this_method": false}, "notes_on_the_results": {"notes": ["The remaining notes are on the crystal's structure and ground state.", "The magnetic order is undecided, since the lowest states are too close to rank with confidence."]}, "run_times": {"this_property": ["Our DFT code, r²SCAN+rVV10 single point with density of states (74 atoms, 36 k-points, 288-point k-mesh for the density of states, spin-polarised): 9.5 min on 16 vCPUs (AMD EPYC)."]}}